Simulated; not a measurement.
{"material": "amorphous SiO₂/largely crystalline HfO₂ with an oxide layer of 75% Be and 25% Li", "family": "dipole layers between amorphous silica and largely crystalline hafnia", "design": {"dopant": "Li", "codopant": "Be", "share": 75}, "added_cations_1e14_per_cm2": {"Be": 5.44, "Li": 1.81}, "method": "Learned potentials made this structure. NEP89 quenched the two films, and PET-MAD relaxed them, and then, with every mass set to 25 u, melted the middle of the stack at 5000 K, held it at 3200 K for 4.5 ps, cooled it to 1400 K in 9 ps and then to 100 K, and relaxed it. r²SCAN at 500 eV (PAW, Γ point, dipole correction) then relaxed it for up to 12 steps, towards 0.12 eV/Å. Atoms tagged 0 stayed where the potentials put them, and those tagged 2 moved as one body. The undoped stacks' and crystalline oxides' values were calculated beforehand in the DFT code, with the same PAW files. A threshold shift is the vacuum step of a blank, which is the same stack with a layer of HfO₂, less this stack's.", "check_against_measurements": "This method missed its check: for six elements, differences between mean shifts were 0.32 V off, where 0.25 was allowed and predicting no change gives 0.44. That supports a large change's direction, and not its size. The other quantities are unchecked. No measured shift was compared for Be. No measured shift was compared for Li.", "limits": "There is no silicon channel, gate metal or fixed charge, and the layer was put at the interface by hand. The potentials have no explicit long-range electrostatics. PET-MAD's energies favour large dipoles more than r²SCAN's do, so it probably exaggerates differences between layers. The slab's free faces can set its gap. The melt's height is fixed by an assumed volume for each oxide, which the added thickness mostly repeats.", "note": "This is one small glass. Its step scatters from glass to glass by 0.6 to 1.2 V, depending on the layer, so only the mean of many is a prediction. A state's shares are as the DFT code divides it among the atoms, and another division would give other shares.", "zero_of_the_shifts": "The blank only adds HfO₂ to HfO₂, which should shift nothing, yet its vacuum step lies 0.26 ± 0.05 V from that of the stack with no layer, for an unknown cause. So the zero of these shifts is unsure by about that much, and those from the blank were mostly more negative than the measured ones. This layer's mean shift is negative from the blank and positive from the stack with no layer, so the calculation doesn't show which way it moves a threshold.", "threshold_shift_of_all_cells_V": {"mean": -0.21, "standard_error": 0.079, "cells": 128, "mean_from_the_stack_with_no_layer": 0.055}, "r2SCAN": {"vacuum_step_hafnia_less_silica_eV": -1.113, "slab_gap_eV": 3.704, "highest_filled_state_shares": {"O": 0.94, "Si": 0.0, "Hf": 0.04, "Li": 0.0, "Be": 0.01}, "lowest_empty_state_shares": {"O": 0.44, "Si": 0.0, "Hf": 0.54, "Li": 0.01, "Be": 0.0}, "threshold_shift_V": -0.749, "largest_force_left_eV_per_angstrom": 0.109, "dopants": {"Be": {"effective_coordination_number": 2.94, "oxygen_bond_angstrom": 1.544, "share_of_its_oxygens_on_Si": 0.33, "share_of_its_oxygens_on_Hf": 0.73}, "Li": {"effective_coordination_number": 2.89, "oxygen_bond_angstrom": 2.034, "share_of_its_oxygens_on_Si": 0.29, "share_of_its_oxygens_on_Hf": 0.71}}, "Si_O_Si_bridges": 44, "oxygens_on_one_Si": 8, "O_O_bonds": 0}, "structure_from_the_learned_potentials": {"cell_angstrom": [10.5, 10.5, 28.0], "elements": "O O O O Si O Si O O O O O Si O O Si Si Si O Si Si O O O Si O Si O O Si O O O Si O O O O O Si Si O O Si O O O O O Si Si O O O O O O Si Si O Si O O O Si Si O O Si O O Si O Hf Hf O O O O O O O O O O O O Hf O O Hf Hf O O O Hf Hf O O Hf O Hf Hf O Hf Hf Hf Hf O O Hf O Hf O O O O O O O O O O Hf O O O O Hf Hf Hf Hf O O O O Hf O Hf O O Hf O O Li O Be O Be Be O O Be Be O O O Li Be", "tags": "010011110010000101000110111100010010000011101100100010111111000110101101212112222211122112221222111211121121112222121111211121222112122222212111111111111111111", "positions_angstrom": [[7.958, 3.794, 7.846], [6.223, 8.849, 10.289], [5.118, 6.359, 5.546], [9.864, 5.05, 6.296], [2.888, 9.736, 9.738], [8.443, 4.947, 15.099], [3.564, 3.892, 11.165], [5.299, 0.62, 11.515], [9.252, 0.925, 7.998], [0.346, 1.408, 5.865], [4.892, 4.809, 11.406], [6.62, 9.999, 7.86], [1.799, 3.466, 8.809], [5.679, 4.941, 7.635], [5.818, 0.955, 5.687], [0.873, 1.4, 10.638], [1.825, 1.175, 6.542], [2.979, 8.412, 12.612], [1.164, 7.209, 6.753], [4.845, 2.131, 6.238], [5.746, 4.946, 6.002], [6.573, 3.681, 9.921], [6.366, 2.847, 12.396], [1.703, 10.051, 6.548], [5.147, 1.789, 12.646], [2.76, 9.495, 13.717], [8.32, 6.509, 12.217], [7.399, 5.192, 12.151], [5.318, 7.782, 7.876], [0.31, 5.913, 7.327], [3.46, 8.271, 6.201], [0.869, 1.588, 12.232], [8.858, 8.914, 9.027], [5.643, 9.071, 8.809], [3.026, 8.904, 11.105], [2.117, 8.838, 8.627], [7.311, 4.863, 5.538], [4.976, 3.59, 5.486], [1.847, 2.175, 7.83], [2.095, 8.552, 7.028], [9.496, 7.538, 9.638], [9.881, 6.128, 12.665], [7.62, 0.529, 10.152], [9.296, 1.217, 6.368], [4.867, 2.329, 16.86], [2.454, 4.931, 11.755], [4.357, 10.012, 9.127], [9.771, 6.56, 8.353], [8.336, 7.021, 10.687], [6.4, 3.652, 8.319], [5.002, 7.804, 6.276], [8.697, 2.614, 5.792], [0.298, 7.635, 10.567], [8.28, 0.032, 5.819], [10.151, 0.393, 10.313], [7.215, 9.802, 12.486], [3.757, 2.595, 12.153], [8.93, 0.035, 9.312], [6.583, 10.224, 11.106], [0.794, 2.9, 9.982], [6.719, 10.214, 6.223], [3.318, 1.574, 5.964], [5.481, 2.404, 7.748], [9.492, 9.702, 13.609], [7.967, 9.188, 13.757], [8.514, 4.124, 6.35], [2.206, 0.646, 10.095], [6.064, 8.851, 5.598], [6.387, 4.154, 11.458], [1.823, 7.141, 12.679], [1.253, 4.799, 8.06], [3.068, 5.985, 12.846], [6.248, 2.39, 20.69], [3.77, 9.488, 18.2], [7.712, 2.387, 22.083], [7.308, 9.789, 15.1], [4.811, 4.125, 18.847], [0.994, 5.89, 20.694], [0.995, 9.394, 20.69], [0.997, 2.393, 20.7], [8.97, 9.403, 20.492], [3.759, 7.644, 22.449], [5.203, 1.294, 14.169], [2.382, 7.549, 18.197], [0.641, 7.51, 14.949], [6.565, 4.135, 22.512], [3.722, 9.404, 20.494], [10.218, 1.029, 13.714], [7.308, 2.679, 16.144], [3.757, 4.142, 22.46], [5.135, 7.638, 20.984], [7.717, 5.887, 22.082], [4.925, 9.907, 16.683], [1.32, 7.643, 22.502], [8.973, 2.391, 20.501], [5.129, 0.64, 20.982], [0.903, 7.846, 16.82], [2.355, 0.488, 18.568], [4.796, 0.655, 18.948], [10.379, 0.643, 20.985], [4.137, 7.24, 12.806], [6.123, 0.795, 15.94], [0.886, 0.702, 17.214], [6.57, 7.638, 22.508], [0.762, 3.979, 17.243], [5.973, 4.071, 17.067], [7.717, 9.392, 22.079], [8.631, 2.422, 18.322], [4.105, 5.34, 16.637], [10.025, 0.71, 18.878], [2.467, 5.89, 22.079], [6.244, 9.389, 20.694], [2.466, 2.391, 22.087], [9.005, 4.142, 22.456], [0.866, 4.218, 15.131], [1.313, 0.64, 22.511], [10.029, 2.313, 16.861], [5.014, 7.566, 18.692], [0.055, 5.97, 16.932], [2.077, 2.378, 16.971], [9.004, 0.639, 22.457], [2.217, 9.485, 16.491], [10.042, 3.966, 18.844], [3.532, 5.881, 18.422], [6.562, 0.64, 22.508], [6.75, 6.104, 16.919], [3.755, 0.643, 22.456], [1.316, 4.144, 22.514], [10.382, 7.643, 20.98], [3.569, 2.296, 18.397], [8.535, 9.635, 18.439], [10.381, 4.14, 20.988], [7.696, 7.924, 18.432], [8.972, 5.893, 20.496], [9.009, 7.644, 22.45], [3.724, 5.888, 20.496], [2.466, 9.395, 22.078], [3.722, 2.395, 20.502], [5.129, 4.136, 20.987], [7.41, 3.939, 18.457], [6.246, 5.886, 20.697], [10.249, 5.733, 14.778], [2.25, 4.353, 18.528], [7.488, 0.664, 17.81], [8.468, 5.522, 18.667], [5.89, 4.801, 14.99], [2.147, 9.985, 14.996], [10.111, 9.285, 17.235], [0.49, 6.955, 11.871], [4.459, 5.241, 15.161], [3.303, 5.139, 14.162], [7.881, 7.527, 13.457], [7.079, 5.654, 15.456], [8.21, 3.3, 15.025], [3.225, 3.675, 9.593], [1.077, 0.645, 15.102], [8.968, 2.4, 14.078], [2.409, 3.451, 14.449], [6.443, 7.228, 17.938]]}, "structure_after_r2SCAN": {"cell_angstrom": [10.5, 10.5, 28.0], "elements": "O O O O Si O Si O O O O O Si O O Si Si Si O Si Si O O O Si O Si O O Si O O O Si O O O O O Si Si O O Si O O O O O Si Si O O O O O O Si Si O Si O O O Si Si O O Si O O Si O Hf Hf O O O O O O O O O O O O Hf O O Hf Hf O O O Hf Hf O O Hf O Hf Hf O Hf Hf Hf Hf O O Hf O Hf O O O O O O O O O O Hf O O O O Hf Hf Hf Hf O O O O Hf O Hf O O Hf O O Li O Be O Be Be O O Be Be O O O Li Be", "tags": "010011110010000101000110111100010010000011101100100010111111000110101101212112222211122112221222111211121121112222121111211121222112122222212111111111111111111", "positions_angstrom": [[7.958, 3.794, 7.846], [6.232, 8.814, 10.273], [5.118, 6.359, 5.546], [9.864, 5.05, 6.296], [2.893, 9.729, 9.739], [8.294, 4.553, 14.993], [3.567, 3.826, 11.139], [5.247, 0.563, 11.442], [9.252, 0.925, 7.998], [0.346, 1.408, 5.865], [4.894, 4.719, 11.399], [6.62, 9.999, 7.86], [1.799, 3.466, 8.809], [5.679, 4.941, 7.635], [5.818, 0.955, 5.687], [0.881, 1.398, 10.666], [1.825, 1.175, 6.542], [2.994, 8.312, 12.559], [1.164, 7.209, 6.753], [4.845, 2.131, 6.238], [5.746, 4.946, 6.002], [6.562, 3.596, 9.911], [6.314, 2.724, 12.39], [1.703, 10.051, 6.548], [5.091, 1.669, 12.628], [2.772, 9.358, 13.697], [8.301, 6.367, 12.119], [7.424, 5.026, 12.106], [5.318, 7.782, 7.876], [0.31, 5.913, 7.327], [3.46, 8.271, 6.201], [0.891, 1.584, 12.269], [8.858, 8.914, 9.027], [5.643, 9.071, 8.809], [3.052, 8.865, 11.078], [2.117, 8.838, 8.627], [7.311, 4.863, 5.538], [4.976, 3.59, 5.486], [1.847, 2.175, 7.83], [2.095, 8.552, 7.028], [9.464, 7.523, 9.635], [9.85, 5.98, 12.575], [7.618, 0.504, 10.167], [9.296, 1.217, 6.368], [4.698, 1.848, 16.804], [2.424, 4.833, 11.713], [4.357, 10.012, 9.127], [9.771, 6.56, 8.353], [8.288, 6.9, 10.597], [6.4, 3.652, 8.319], [5.002, 7.804, 6.276], [8.697, 2.614, 5.792], [0.221, 7.661, 10.612], [8.28, 0.032, 5.819], [10.141, 0.412, 10.337], [7.139, 9.766, 12.498], [3.708, 2.531, 12.153], [8.932, 0.034, 9.32], [6.564, 10.189, 11.097], [0.81, 2.894, 9.994], [6.719, 10.214, 6.223], [3.318, 1.574, 5.964], [5.481, 2.404, 7.748], [9.466, 9.459, 13.449], [7.926, 9.002, 13.666], [8.514, 4.124, 6.35], [2.198, 0.631, 10.105], [6.064, 8.851, 5.598], [6.37, 4.026, 11.453], [1.807, 7.076, 12.601], [1.253, 4.799, 8.06], [3.01, 5.9, 12.814], [6.004, 1.896, 20.609], [3.597, 8.992, 18.072], [7.469, 1.894, 22.002], [7.289, 9.487, 15.059], [4.568, 3.626, 18.774], [0.751, 5.396, 20.612], [0.751, 8.901, 20.609], [0.754, 1.899, 20.619], [8.727, 8.909, 20.412], [3.515, 7.15, 22.368], [5.133, 1.062, 14.1], [2.207, 7.084, 18.083], [0.554, 7.051, 14.831], [6.321, 3.642, 22.431], [3.478, 8.91, 20.413], [10.174, 0.791, 13.64], [7.15, 2.285, 16.062], [3.513, 3.648, 22.379], [4.891, 7.144, 20.903], [7.473, 5.393, 22.001], [4.765, 9.461, 16.56], [1.076, 7.149, 22.421], [8.729, 1.897, 20.42], [4.885, 0.146, 20.901], [0.748, 7.391, 16.706], [2.162, -0.037, 18.497], [4.599, 0.151, 18.856], [10.135, 0.149, 20.904], [4.119, 7.111, 12.742], [5.975, 0.386, 15.876], [0.687, 0.225, 17.167], [6.326, 7.144, 22.427], [0.564, 3.5, 17.112], [5.767, 3.603, 17.004], [7.474, 8.898, 21.998], [8.437, 1.974, 18.234], [3.952, 4.865, 16.58], [9.801, 0.239, 18.799], [2.223, 5.396, 21.998], [6.0, 8.896, 20.613], [2.222, 1.898, 22.006], [8.761, 3.648, 22.375], [0.739, 3.748, 14.95], [1.069, 0.146, 22.43], [9.837, 1.833, 16.755], [4.822, 7.09, 18.605], [-0.112, 5.506, 16.772], [1.872, 1.902, 16.992], [8.76, 0.146, 22.376], [2.054, 9.031, 16.401], [9.827, 3.492, 18.725], [3.318, 5.401, 18.35], [6.318, 0.146, 22.427], [6.622, 5.616, 16.902], [3.511, 0.149, 22.375], [1.073, 3.65, 22.433], [10.138, 7.149, 20.899], [3.396, 1.778, 18.332], [8.333, 9.178, 18.34], [10.137, 3.646, 20.907], [7.483, 7.484, 18.36], [8.728, 5.399, 20.415], [8.765, 7.15, 22.368], [3.481, 5.394, 20.415], [2.222, 8.901, 21.996], [3.478, 1.901, 20.421], [4.885, 3.643, 20.906], [7.165, 3.441, 18.425], [6.002, 5.392, 20.616], [10.129, 5.288, 14.669], [1.975, 3.979, 18.417], [7.29, 0.215, 17.706], [8.199, 5.057, 18.559], [5.725, 4.406, 14.917], [2.042, 9.665, 14.968], [9.932, 8.789, 17.172], [0.423, 6.928, 11.893], [4.303, 4.871, 15.11], [3.158, 5.016, 14.112], [7.8, 7.38, 13.307], [6.927, 5.2, 15.425], [8.03, 2.917, 14.929], [3.244, 3.638, 9.562], [0.917, 0.251, 15.072], [8.816, 2.041, 13.982], [2.174, 3.218, 13.772], [6.246, 6.76, 17.88]]}, "run_times": ["melt and quench of 2 cells with the learned potential PET-MAD, 64 runs (159 atoms): 2,230 to 5,603 s each on 4 vCPUs (AMD EPYC, Intel Xeon).", "r²SCAN relaxation, 128 runs (159 atoms): 107 to 1,411 s each on 16 vCPUs (AMD EPYC, Intel Xeon).", "HSE06 single point, 4 runs (159 atoms): 487 to 757 s each on 16 vCPUs (AMD EPYC, Intel Xeon)."]}